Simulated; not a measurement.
{"formula": "Ti2Ni2AlBi", "space_group": "I-42d", "property": "point defect", "of": {"defect": "Sn on Bi's site"}, "method": {"name": "HSE06 supercell at one k-point, with the atoms held where r²SCAN left them after a search in PBEsol, and corrected for its size", "program": "VASP 6.6.1, with our DFT code for the band gap and the permittivities, and pydefect 0.10.1 for the correction"}, "notes": ["Charges from +1 to −1 were calculated, in a supercell of 60 atoms whose images lie 11.0 Å apart. There, at one mean-value k-point, away from Γ, VASP relaxed eight defect structures with PBEsol, and then, with r²SCAN, the best at each charge that the defect held. A relaxation stops, often at its first step in the second functional, once it is predicted to gain under 4 meV more in the first or 8 meV in the second, and that gain is counted. One that runs out of steps may have up to 50 meV left. The size correction (after Kumagai and Oba) uses a static permittivity of 30.", "This method can miss carriers that trap themselves on low-spin Co in its oxides, so it may miss one on Ni here, and a shallow level may in truth be deep.", "Only the nearest neighbours are listed, so longer bonds may be left out.", "A shallow level's depth isn't the hybrid's own, since the model takes its mass and permittivity from the study in r²SCAN.", "The remaining notes are on the crystal's structure and ground state.", "Without spin–orbit coupling, the gap in r²SCAN of a compound of Pb, Bi or Po can be far wider than the real one, as it is in PbTe and Bi₂Te₃."], "caution": "Some of these results are doubtful; see the notes after them.", "structure": {"cell": {"a": 5.872, "c": 11.739}, "sites": [["Ti", "8c", 0, 0, 0.2409], ["Ni", "8d", 0.2318, 0.25, 0.125], ["Al", "4a", 0, 0, 0], ["Bi", "4b", 0, 0, 0.5]], "relaxed_in": "r²SCAN", "starting_structure": "a calculated one from the Open Quantum Materials Database"}, "values": {"host_band_gap_eV": 0.66, "stable_charges": [0, -1], "transition_levels": [{"charges": "0/-1", "above_valence_band_eV": 0.03, "below_conduction_band_eV": 0.64, "kind": "shallow acceptor"}]}, "ground_state": {"method": "r²SCAN", "program": "our DFT code", "energy_above_hull_meV_per_atom": 49, "magnetic_order": "none"}, "notes_on_the_results": {"notes": ["VASP then ran HSE06 on two of the defect's structures and on the perfect cell, with the atoms held. Those are the states that were stable in r²SCAN or might become so, and the hybrid hasn't tested any other charge. The valence-band top is the perfect cell's highest level, moved by r²SCAN's step from its k-point to the true top, and the gap of 0.7 eV is HSE06's by our DFT code. These values leave out spin–orbit coupling, which hardly changes the ground state's gap.", "As the Fermi level rises through the gap, the defect's charge goes from 0 to −1. (0/−1) is shallow: no deeper state of its hole was found, and a hydrogen-like model with a calculated band mass of 1.7 free-electron masses binds it by roughly 0.025 eV. No positive state was found to be stable in the gap.", "Counting from the valence-band top, the study from r²SCAN's energies, in the same gap, has (0/−1) shallow, about 0.025 eV from the valence-band top by a hydrogen-like model.", "At a charge of −1, it has 4 Ni at 2.58 Å and 6 Ti at 2.89 to 3.00 Å, where Bi had 4 Ni at 2.61 Å and 6 Ti at 2.94 to 3.04 Å.", "In HSE06 some of the charge is in a band at a charge of 0, so that state is left out.", "These further numbers aren't settled. A state at a charge of 0 isn't counted, since some of the charge is in a band. If it is counted, then by HSE06's own states, at 0 and −1, (0/−1) lies 0.11 eV above the valence-band top. The energy of so spread a hole depends on the cell. At its one k-point, the perfect crystal's highest filled level lies 0.14 eV below the valence-band top, and the hole gains up to 0.13 eV by exchange with itself."], "on_the_method": {"known_error": "Only two deep acceptors' levels were checked, which were 0.06 and 0.13 eV deeper than measured."}}, "run_times": {"this_property": ["Our DFT code, r²SCAN single point (12 atoms, 75 k-points): 6 s on 4 vCPUs (AMD EPYC).", "Our DFT code, HSE06 single point with band energies (12 atoms, 75 k-points, bands at 3 k-points): 64 s on 16 vCPUs (AMD EPYC).", "Our DFT code, r²SCAN single point with band energies (12 atoms, 5×5×5 k-mesh, bands at 4 k-points): 17 s on 4 vCPUs (Intel Xeon).", "Our DFT code, r²SCAN DFPT Γ-point phonons, permittivity and Born charges with their ground state (12 atoms, 200 k-points, further k-points of its own for the field's response): 92 s on 16 vCPUs (AMD EPYC).", "pydefect, finite-size charge corrections, 8 runs: 2 to 3 s each on 4 vCPUs (AMD EPYC), summing to 20 s.", "Its runs, timed or not, include those on the perfect crystal, and the semilocal search for the defect's structures."]}}